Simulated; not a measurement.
{"formula": "RbNTeO3F4", "space_group": "P-1", "property": "surface energy and band edges", "of": {"face": "(1 0 0)", "termination": "O (out of RbO), with half a plane of N2O2F4 at 0.81 Å, Rb (out of RbO) at 1.64 Å and O at 1.84 Å beneath it as cut"}, "method": {"name": "r²SCAN on a slab", "program": "dft"}, "notes": ["The cut isn't flat, but goes round some atoms.", "The cut breaks 12.3 Rb–F (2.83 to 3.13 Å) and 2.5 Rb–O (2.99 Å) bonds per nm², for the two new faces together.", "The slab is bare and stoichiometric. A learned potential (PET-OMat) chose its cut and starting positions, from which r²SCAN relaxed it.", "The values leave out spin–orbit coupling.", "The remaining notes are on the crystal's structure and ground state.", "The gap in r²SCAN is typically 20 to 30% too narrow, by our tests."], "caution": "Some of these results are doubtful; see the notes after them.", "structure": {"cell": {"a": 8.411, "b": 8.423, "c": 10.236, "alpha": 71.09, "beta": 87.84, "gamma": 66.84}, "sites": [["Rb", "2i", 0.109, 0.2842, 0.3611], ["Rb", "2i", 0.363, 0.7628, 0.7369], ["N", "2i", -0.0012, 0.8129, 0.9841], ["N", "2i", 0.4987, 0.1696, 0.6356], ["Te", "2i", 0.1843, 0.7474, 0.3316], ["Te", "2i", 0.3249, 0.2759, 0.956], ["O", "2i", 0.0111, 0.7219, 0.1092], ["O", "2i", 0.1047, 0.8747, 0.9328], ["O", "2i", 0.135, 0.1558, 0.0942], ["O", "2i", 0.384, 0.1275, 0.6071], ["O", "2i", 0.3459, 0.9081, 0.3936], ["O", "2i", 0.4732, 0.2872, 0.6923], ["F", "2i", -0.0099, 0.3479, 0.6226], ["F", "2i", 0.0037, 0.9519, 0.3788], ["F", "2i", 0.1711, 0.5345, 0.8505], ["F", "2i", 0.2452, 0.6513, 0.5253], ["F", "2i", 0.2798, 0.3728, 0.1028], ["F", "2i", 0.3278, 0.4876, 0.3496], ["F", "2i", 0.4972, 0.6328, 0.0731], ["F", "2i", 0.5008, 0.0709, 0.104]], "relaxed_in": "r²SCAN", "starting_structure": "a calculated one from the Materials Project", "slab": {"atoms": 80, "thickness_A": 15.4, "surface_cell": {"a": 8.42, "b": 10.24, "gamma": 71.1}}}, "values": {"surface_energy_J_per_m2": null, "ionisation_energy_eV": null, "electron_affinity_eV": null}, "ground_state": {"method": "r²SCAN", "program": "dft", "energy_above_hull_meV_per_atom": 0, "magnetic_order": "none"}, "notes_on_the_results": {"notes": ["More than 3.5 Å below the face, neighbouring atoms move 0.9 Å against each other as the slab relaxes, so it may no longer be a piece of this crystal. So its figures are unreliable, and none is given as a value."], "on_the_method": {"known_error": "None applies, since it gives no value."}}, "run_times": {"this_property": ["The learned potential PET-OMat, first guess at the structure, which DFT may not use (40 atoms): 24 s on 4 vCPUs (AMD EPYC).", "The learned potential PET-OMat, screening and relaxations of candidate slabs, 4 runs: from 3.5 min (at most 128 atoms, 1 face) to 23 min (at most 128 atoms, 13 faces) on 16 vCPUs (AMD EPYC), summing to 39 min.", "r²SCAN relaxation in a fixed cell, 6 runs (4 k-points, cell with vacuum): from 34 s (80 atoms, 8 steps) to 3.1 min (80 atoms, 19 steps) on 16 vCPUs, summing to 11 min.", "r²SCAN single point, 11 runs: from 14 s (40 atoms, 3×3×3 k-mesh) to 84 s (120 atoms, 6 k-points, cell with vacuum) on 16 vCPUs, summing to 7.2 min.", "r²SCAN single point with band energies, 4 runs: from 18 s (40 atoms, 12 k-points, bands at 1 k-point) to 2.8 min (120 atoms, 6 k-points, bands at 17 k-points, cell with vacuum) on 16 vCPUs (Intel Xeon), summing to 5.7 min.", "HSE06 single point with band energies (40 atoms, 12 k-points, bands at 4 k-points): 59 s on 32 vCPUs (Intel Xeon).", "HSE06 single point, 2 runs (80 atoms, 4 k-points, cell with vacuum): 3.8 to 4.3 min each on 16 vCPUs (Intel Xeon).", "Together these used 19 vCPU-hours.", "These runs were for 4 cuts of its faces together."]}}